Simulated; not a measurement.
{"formula": "Sc3Ni8Ga", "space_group": "R3m", "property": "relaxed structure and formation energy", "method": {"name": "r²SCAN", "program": "dft", "known_error": "On alloys and other crystals with few anions or none in our tests, it missed measured formation enthalpies by 0.05 eV per atom and volumes by 1.5% on average. Its competing phases and elements may have used any of our builds. Put on one zero, their energies agreed within 0.13 meV per atom in nine of ten, but about one magnetic run in fifty ended in another state."}, "notes": ["A learned potential took the relaxation's first steps, and DFT finished it. No distortion of lower symmetry was looked for, except any that an order of spins or orbitals brings, so the crystal may be unstable against one.", "The hull is built from a list of measured and predicted phases of these elements, in the same method. Most of those were relaxed by a learned potential and then loosely by DFT, which in a few left the potential's cell as it was.", "In our tests the cohesive energies of 22 transition metals missed by 0.4 eV per atom on average, and a compound carries its elements' errors in proportion.", "The states at the Fermi level are averaged over about 0.1 eV.", "A label such as Sc1 counts that element's sites, in the structure's order.", "The formation energy is relative to hcp Sc (ferromagnetic in r²SCAN, unlike the real metal; the moments lower that metal by about 40 meV per Sc atom), ferromagnetic fcc Ni and α-Ga.", "Our list of phases has no other structure of this formula, so none was compared."], "structure": {"cell": {"a": 4.794, "c": 23.506}, "sites": [["Sc", "3a", 0, 0, 0], ["Sc", "3a", 0, 0, 0.1281], ["Sc", "3a", 0, 0, 0.5114], ["Ni", "3a", 0, 0, 0.3163], ["Ni", "3a", 0, 0, 0.8164], ["Ni", "9b", 0.1671, 0.8329, 0.3997], ["Ni", "9b", 0.1675, 0.8325, 0.9004], ["Ga", "3a", 0, 0, 0.6344]], "relaxed_in": "r²SCAN", "before_relaxation": {"source": "a calculated one from the Alexandria database", "space_group": "R3m", "cell": {"a": 4.84, "c": 23.782}, "sites": [["Sc", "3a", 0, 0, 0], ["Sc", "3a", 0, 0, 0.1282], ["Sc", "3a", 0, 0, 0.5109], ["Ni", "3a", 0, 0, 0.3164], ["Ni", "3a", 0, 0, 0.8165], ["Ni", "9b", 0.1669, 0.8331, 0.4], ["Ni", "9b", 0.1675, 0.8325, 0.9002], ["Ga", "3a", 0, 0, 0.6338]]}}, "values": {"formation_energy_eV_per_atom": -0.454, "energy_above_hull_meV_per_atom": 17, "cohesive_energy_eV_per_atom": 4.8, "band_gap_eV": 0.0, "states_at_fermi_level_per_eV_per_atom": 0.84, "unenhanced_sommerfeld_coefficient_mJ_per_K2_per_mol_of_atoms": 1.98, "density_g_per_cm3": 7.18, "volume_Å3_per_atom": 13.0, "magnetic_order": "none", "dimensions_of_bonding": 3, "is_polar": true, "nearest_neighbours_Å": {"Ni–Ni": 2.38, "Ni–Ga": 2.7, "Sc–Ni": 2.72}, "neighbours": {"Sc1": "12 Ni (3 at 2.72, 3 at 2.80 and 6 at 2.86 Å), 3 Ga at 2.87 Å and 1 Sc at 3.01 Å", "Sc2": "12 Ni (6 at 2.80, 3 at 2.81 and 3 at 2.84 Å) and 4 Sc at 3.01 Å", "Sc3": "12 Ni (6 at 2.73, 3 at 2.85 and 3 at 2.97 Å), 1 Ga at 2.89 Å and 3 Sc at 3.01 Å", "Ni1": "6 Ni (3 at 2.38 and 3 at 2.40 Å), 3 Ga at 2.79 Å and 3 Sc at 2.80 Å [icosahedron]", "Ni2": "6 Ni (3 at 2.40 and 3 at 2.41 Å) and 6 Sc (3 at 2.81 and 3 at 2.85 Å) [icosahedron]", "Ni3": "6 Ni (2 at 2.39 and 4 at 2.40 Å), 1 Ga at 2.70 Å and 5 Sc (2 at 2.80, 2 at 2.86 and 1 at 2.97 Å) [icosahedron]", "Ni4": "6 Ni (1 at 2.38, 2 at 2.39 and 3 at 2.41 Å), 4 Sc (1 at 2.72, 2 at 2.73 and 1 at 2.84 Å) and 2 Ga at 2.87 Å [icosahedron]", "Ga": "12 Ni (3 at 2.70, 3 at 2.79 and 6 at 2.87 Å) and 4 Sc (3 at 2.87 and 1 at 2.89 Å)"}, "lowest_mixture_of_other_formulas": [{"formula": "ScNi3", "space_group": "R-3m", "share_of_atoms": 0.556, "formation_energy_eV_per_atom": -0.401, "structure_is_by_analogy": true}, {"formula": "Sc6Ni13Ga4", "space_group": "Im-3m", "share_of_atoms": 0.355, "formation_energy_eV_per_atom": -0.562, "structure_is_by_analogy": true}, {"formula": "Sc6Ni16Ga7", "space_group": "Fm-3m", "share_of_atoms": 0.089, "formation_energy_eV_per_atom": -0.554, "structure_is_by_analogy": true}], "energy_above_that_mixture_meV_per_atom": 17}, "notes_on_the_results": {"notes": ["The relaxed crystal is itself among the listed phases, one from Alexandria.", "No lower state came from starting with parallel or opposed spins."]}, "run_times": {"relaxation_and_ground_state": ["The learned potential PET-OMat, first guess at the structure, which DFT may not use (12 atoms): 10 s on 4 vCPUs (AMD EPYC).", "r²SCAN single point, 18 runs (12 atoms): from 14 s (242 k-points, light settings) to 49 s (784 k-points) on 4 vCPUs (AMD EPYC), summing to 9.8 min.", "r²SCAN single point, 2 runs (12 atoms, 242 k-points, spin-polarised, light settings): 17 to 43 s each on 16 vCPUs (AMD EPYC).", "r²SCAN relaxation (12 atoms, 256 k-points, 5 steps): 13 s on 16 vCPUs (AMD EPYC).", "r²SCAN single point with band energies (12 atoms, 256 k-points, bands at 154 k-points): 17 s on 16 vCPUs (AMD EPYC).", "Together these used 64 vCPU-minutes."]}}